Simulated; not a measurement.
{"formula": "ZrCo4Ga3", "space_group": "R-3m", "property": "magnetocrystalline anisotropy and orbital moments", "method": {"name": "r²SCAN with spin–orbit coupling, in the projected form, by second variation, summed by tetrahedra, without the spins' canting", "program": "dft", "known_error": "On 20 ferromagnetic metals in our tests, given their measured structures and orders, it had the measured easy direction for 16 and the anisotropy constant within a factor of two for 10, but another order can reverse its sign. r²SCAN has no unique form for spins that can tilt. On 60 random magnets with small cells, in the DFT code but with smearing, older PAW data and coarser k-meshes, the spin–orbit part in its multicollinear form, which we trust less, differed from the projected form's by a median of 21%, and had the other sign for 6."}, "notes": ["In the calculated order, spins are opposed in 1/3 of the Co1–Co1 pairs at 2.88 Å and in 1/3 of the Co1–Co2 pairs at 2.92 Å. An element's sites are numbered as they come in the structure. The real crystal's pattern can be another.", "The anisotropy is for 0 K, and includes the dipolar energy. We haven't tested the orbital moments against measurements.", "The remaining notes are on the crystal's structure and ground state.", "r²SCAN puts the magnetic metals Cr, Fe and Co too low in energy beside many of their compounds, so one that has been made can seem unstable, most of all where that element is among its competing phases.", "r²SCAN can give a metal moments that are too large, or that the real one lacks, and can choose the wrong order."], "caution": "The crystal's structure or ground state is in some doubt; see the notes after the results.", "structure": {"cell": {"a": 4.169, "c": 20.473}, "sites": [["Zr", "3a", 0, 0, 0], ["Co", "6c", 0, 0, 0.1279], ["Co", "6c", 0, 0, 0.3804], ["Ga", "3b", 0, 0, 0.5], ["Ga", "6c", 0, 0, 0.2497]], "relaxed_in": "r²SCAN", "starting_structure": "a calculated one from the Alexandria database"}, "values": {"anisotropy_constant_MJ_per_m3": 0.033, "anisotropy_energy_meV_per_magnetic_atom": 0.0053, "easy_axis": "[0.50 1 0.30]", "hard_axis": "[0.50 1 −0.10]", "direction_is_clear_of_the_k_point_error": true, "orbital_moments_μB": {"spins along [0.50 1 0.30]": {"Co1": 0.044, "Co2": 0.04}, "spins along a": {"Co1": 0.041, "Co2": 0.043}}}, "ground_state": {"method": "r²SCAN", "program": "dft", "energy_above_hull_meV_per_atom": 48, "magnetic_order": "antiferromagnetic"}, "notes_on_the_results": {"notes": ["Spin–orbit coupling is added to the collinear state by second variation. In r²SCAN the spin moments within atomic spheres are Co1 ±0.97, Co2 ±1.09 μB.", "The easiest direction is [0.50 1 0.30]. Spins along a cost 0.0053 meV per magnetic atom more, and along [0.50 1 −0.10], the hardest, 0.0746. The barrier between the first two is K = 0.033 MJ/m³, to within about 0.007 from the k-points and how they are summed. The order has less symmetry than the crystal, and this is for the domain whose spins are reversed by the shortest step along [110] and kept by that along a.", "In meV per magnetic atom, the energy along a less that along [0.50 1 0.30] is made of +0.0052 from spin–orbit coupling in second variation with smearing, +0.0002 from removing the smearing and −0.0001 from the dipolar fields between the atoms (without a sample's shape). Half the change in each element's spin–orbit energy is Zr +0.0042, Co −0.0041, Ga +0.0047. That splits what two elements cause together equally between them, and would add up to the first part if second order were exact.", "Orbital moments are means over a site's atoms, projected on orthogonalised (Löwdin) atomic orbitals, in second variation, and positive where parallel to the atom's spin.", "The dipolar part is summed over the spin density of the run without spin–orbit coupling. It leaves out each atom's field on itself, taking an atom to be all the points that lie nearest to it. With touching spheres as the atoms, it would be +0.0000 meV per magnetic atom, in place of −0.0001.", "In its projected form, r²SCAN sees the spin density only along the direction that is being tested, so a tilt of the spins away from that direction has no exchange field. Symmetry lets the spins cant when they lie along some of these directions. The projected form leaves out the energy of that canting, which can exceed the whole anisotropy, and reverse its sign.", "The finest k-mesh has 2,016 points. The directions' energies are summed on it by tetrahedra, which have no smearing but converge more slowly with the k-mesh. The density, the spin and orbital moments and the elements' shares have a Gaussian smearing of 0.1 eV. The PAW data and the cutoff, of 561 eV, are the defaults of the DFT code.", "The remaining notes are on the crystal's structure and ground state.", "In its magnetic order, a distortion strains the crystal by up to 2.5% and shifts atoms by up to 0.03 Å, which is averaged out in the structure that is given."]}, "run_times": {"this_property": ["r²SCAN single point (16 atoms, 252 k-points, spin-polarised): 90 s on 8 vCPUs (Intel Xeon).", "NumPy and SciPy, dipolar sum over the spin density: 13 s on 8 vCPUs (Intel Xeon).", "r²SCAN single point with force-theorem magnetic anisotropy, continued from the converged state (16 atoms, 252 k-points, 2,016-point k-mesh for the non-self-consistent bands, spin-polarised): 29 min on 8 vCPUs (Intel Xeon).", "Together these used 4.1 vCPU-hours."]}}